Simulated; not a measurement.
{"formula": "RhRuF6", "space_group": "P312", "property": "effective masses", "method": {"name": "r²SCAN without spin–orbit coupling or phonons, as the bare bands' conductivity masses, averaged over each edge's carriers at 300 K", "program": "The DFT code and BoltzTraP2 26.3.1"}, "notes": ["A carrier's mass is the harmonic mean over directions.", "The distance to the next band is the least at one k-point, among the states within 0.1 eV of the edge.", "The masses are averaged over magnetic domains.", "The moments are held in their order, which a real crystal may have lost at 300 K. Another order, even of nearly the same energy, can halve or double a heavy mass.", "Values are capped at 50 mₑ. A heavier mass is only rough, and the interpolation's noise can make it far too light.", "The remaining notes are on the crystal's structure and ground state.", "r²SCAN can choose the wrong magnetic order, or give one to a crystal that really has none."], "caution": "Some of these results are doubtful; see the notes after them.", "structure": {"cell": {"a": 4.84, "c": 4.57}, "sites": [["Rh", "1a", 0, 0, 0], ["Ru", "1d", "1/3", "2/3", 0.5], ["F", "6l", 0.3438, 0.0057, 0.2476]], "relaxed_in": "r²SCAN", "starting_structure": "a calculated one from the Alexandria database"}, "values": {"electron_mass_mₑ": 33, "electron_masses_by_direction_mₑ": {"in the ab plane": 26, "along c": "over 50"}, "electron_density_of_states_mass_mₑ": 17, "effective_density_of_conduction_states_at_300_K_per_cm3": 1.8e+21, "distance_to_the_next_conduction_band_of_its_spin_eV": 0.04, "hole_mass_mₑ": 5.8, "hole_masses_by_direction_mₑ": {"in the ab plane": 8.2, "along c": 3.7}, "hole_density_of_states_mass_mₑ": 11, "effective_density_of_valence_states_at_300_K_per_cm3": 9.3e+20, "distance_to_the_next_valence_band_of_its_spin_eV": 0.01}, "ground_state": {"method": "r²SCAN", "program": "dft", "energy_above_hull_meV_per_atom": 18, "magnetic_order": "antiferromagnetic", "kind_of_order_is_decided_in_this_method": false}, "notes_on_the_results": {"notes": ["Electrons: 26.0 mₑ in the ab plane and 67 along c, with a harmonic mean of 32.6. Their density-of-states mass, with all bands and valleys, is 17.0 mₑ. At the edge's own wavevector, the next band of its spin lies 0.45 eV higher. Among the states within 0.1 eV of the edge, that vertical distance falls to about 0.04 eV.", "The gap of these bands, 0.75 eV, is well under HSE06's, 2.50, so their edges may be other states than the real ones, or have other shapes.", "The magnetic cell is twice as large as the crystal's primitive cell. That folds the bands, so the next band can be the same one, brought from another wavevector.", "The remaining notes are on the crystal's structure and ground state.", "The crystal lies 18 meV per atom above another structure of this formula, one from OQMD in space group R-3.", "The magnetic order is undecided, since the lowest states are too close to rank with confidence.", "The gap depends on the order: in r²SCAN and on the same k-points, another state, with a net moment of 1.0 μB per formula unit, has a gap that is 0.13 eV narrower.", "Without a U, the gap in r²SCAN of a compound with moments on an open d shell can be several times too narrow.", "The ground state leaves out spin–orbit coupling, which is strong on Ru, and can change or remove the moments, and with them the order and any gap."], "on_the_method": {"known_error": "We have no test on magnets or on bands as narrow as its electrons' and holes', whose masses depend strongly on the functional, and whose real carriers often hop as small polarons."}}, "run_times": {"this_property": ["r²SCAN single point with band energies, 6 runs (16 atoms, 256 k-points, spin-polarised): from 23 s (bands at 1 k-point) to 1.9 min (bands at 320 k-points) on 16 vCPUs (AMD EPYC), summing to 5.8 min.", "BoltzTraP2, band interpolation and Boltzmann transport (16 atoms, 14 bands, 611 irreducible k-points): 12 s on 4 vCPUs (AMD EPYC).", "Together these used 94 vCPU-minutes."]}}